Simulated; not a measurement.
{"formula": "LaZr2F11", "space_group": "Ibam", "property": "shifts of the vibrations at Γ with pressure", "method": {"name": "harmonic modes at Γ, from force constants by perturbation theory in r²SCAN, in cells with 2% less and more volume, with the shape and atoms relaxed", "program": "The DFT code, with our own scripts for the modes and their slopes", "known_error": "In our tests on 14 insulators without moments, half of 62 measured slopes, all under 10 cm⁻¹ per GPa, were met within 0.4, and nine in ten within 1.1."}, "notes": ["A Grüneisen parameter is −d ln ν/d ln V, and a slope is that times the frequency over the bulk modulus, both at zero pressure and 0 K.", "Under 50 cm⁻¹ neither a Grüneisen parameter nor a slope counts as a value, since a small error in the forces can change them much.", "In our tests, two codes' Grüneisen parameters differed by up to 0.15 for lines above 170 cm⁻¹, and mostly by up to 0.4 for those from 90 to 150, and none under 90 was compared. For a line near 90 cm⁻¹ that pressure softens fast, they were −5.9 and −4.4.", "Polar modes are taken at their transverse frequencies.", "The remaining notes are on the crystal's structure and ground state.", "The gap of a halide in r²SCAN is typically 25 to 35% too narrow, by our tests."], "caution": "Some of these results are doubtful; see the notes after them.", "structure": {"cell": {"a": 7.811, "b": 10.144, "c": 11.139}, "sites": [["La", "4a", 0, 0, 0.25], ["Zr", "8j", 0.1317, 0.3195, 0], ["F", "4d", 0.5, 0, 0], ["F", "8j", 0.1306, 0.7197, 0], ["F", "16k", 0.1027, 0.1869, 0.1353], ["F", "16k", 0.2371, 0.0772, 0.3725]], "relaxed_in": "r²SCAN", "starting_structure": "a calculated one from the Materials Project"}, "values": {"highest_mode_slope_cm-1_per_GPa": 8.4, "highest_mode_gruneisen_parameter": 1.07, "least_gruneisen_parameter_of_modes_from_50_cm-1": -8.5, "modes": [{"frequency_cm-1": 32, "symmetry": "B3g", "allowed_in": "Raman", "gruneisen_parameter": null, "slope_cm-1_per_GPa": null, "kinetic_energy_and_motion": "F 95%"}, {"frequency_cm-1": 46, "symmetry": "B1u", "allowed_in": "infrared", "gruneisen_parameter": null, "slope_cm-1_per_GPa": null, "kinetic_energy_and_motion": "F 100%"}, {"frequency_cm-1": 50, "symmetry": "B2g", "allowed_in": "Raman", "gruneisen_parameter": null, "slope_cm-1_per_GPa": null, "kinetic_energy_and_motion": "F 44%, Zr 35%, La 21%"}, {"frequency_cm-1": 72, "symmetry": "B1u", "allowed_in": "infrared", "gruneisen_parameter": -8.5, "slope_cm-1_per_GPa": -7.5, "kinetic_energy_and_motion": "F 98%"}, {"frequency_cm-1": 82, "symmetry": "Au", "allowed_in": "neither Raman nor infrared", "gruneisen_parameter": -1.1, "slope_cm-1_per_GPa": -1.1, "kinetic_energy_and_motion": "F 89%"}, {"frequency_cm-1": 88, "symmetry": "B2u", "allowed_in": "infrared", "gruneisen_parameter": -4.2, "slope_cm-1_per_GPa": -4.5, "kinetic_energy_and_motion": "F 89%"}, {"frequency_cm-1": 91, "symmetry": "Ag", "allowed_in": "Raman", "gruneisen_parameter": 0.9, "slope_cm-1_per_GPa": 1.0, "kinetic_energy_and_motion": "F 93%"}, {"frequency_cm-1": 94, "symmetry": "B3g", "allowed_in": "Raman", "gruneisen_parameter": 0.2, "slope_cm-1_per_GPa": 0.2, "kinetic_energy_and_motion": "La 52%, F 26%, Zr 23%"}, {"frequency_cm-1": 97, "symmetry": "B3g", "allowed_in": "Raman", "gruneisen_parameter": -3.7, "slope_cm-1_per_GPa": -4.4, "kinetic_energy_and_motion": "F 89%"}, {"frequency_cm-1": 97, "symmetry": "B3u", "allowed_in": "infrared", "gruneisen_parameter": -4.3, "slope_cm-1_per_GPa": -5.1, "kinetic_energy_and_motion": "F 98%"}, {"frequency_cm-1": 99, "symmetry": "B2g", "allowed_in": "Raman", "gruneisen_parameter": -2.1, "slope_cm-1_per_GPa": -2.6, "kinetic_energy_and_motion": "F 95%"}, {"frequency_cm-1": 103, "symmetry": "B1g", "allowed_in": "Raman", "gruneisen_parameter": 0.9, "slope_cm-1_per_GPa": 1.1, "kinetic_energy_and_motion": "La 72%, Zr 20%"}, {"frequency_cm-1": 106, "symmetry": "Au", "allowed_in": "neither Raman nor infrared", "gruneisen_parameter": -2.4, "slope_cm-1_per_GPa": -3.1, "kinetic_energy_and_motion": "F 93%"}, {"frequency_cm-1": 113, "symmetry": "Au", "allowed_in": "neither Raman nor infrared", "gruneisen_parameter": -3.0, "slope_cm-1_per_GPa": -4.1, "kinetic_energy_and_motion": "F 87%"}, {"frequency_cm-1": 113, "symmetry": "Ag", "allowed_in": "Raman", "gruneisen_parameter": 0.3, "slope_cm-1_per_GPa": 0.4, "kinetic_energy_and_motion": "F 71%, Zr 29%"}, {"frequency_cm-1": 120, "symmetry": "B3u", "allowed_in": "infrared", "gruneisen_parameter": 0.5, "slope_cm-1_per_GPa": 0.8, "kinetic_energy_and_motion": "F 47%, Zr 34%, La 19%"}, {"frequency_cm-1": 125, "symmetry": "B2g", "allowed_in": "Raman", "gruneisen_parameter": 0.3, "slope_cm-1_per_GPa": 0.4, "kinetic_energy_and_motion": "La 55%, F 45%"}, {"frequency_cm-1": 131, "symmetry": "B3g", "allowed_in": "Raman", "gruneisen_parameter": -0.5, "slope_cm-1_per_GPa": -0.8, "kinetic_energy_and_motion": "F 71%, Zr 17%"}, {"frequency_cm-1": 136, "symmetry": "B1g", "allowed_in": "Raman", "gruneisen_parameter": -1.6, "slope_cm-1_per_GPa": -2.7, "kinetic_energy_and_motion": "F 96%"}, {"frequency_cm-1": 139, "symmetry": "B1u", "allowed_in": "infrared", "gruneisen_parameter": 0.4, "slope_cm-1_per_GPa": 0.7, "kinetic_energy_and_motion": "La 60%, F 39%"}, {"frequency_cm-1": 141, "symmetry": "Au", "allowed_in": "neither Raman nor infrared", "gruneisen_parameter": -0.5, "slope_cm-1_per_GPa": -0.9, "kinetic_energy_and_motion": "F 97%"}, {"frequency_cm-1": 153, "symmetry": "B3u", "allowed_in": "infrared", "gruneisen_parameter": 0.9, "slope_cm-1_per_GPa": 1.7, "kinetic_energy_and_motion": "F 64%, La 28%"}, {"frequency_cm-1": 159, "symmetry": "B2u", "allowed_in": "infrared", "gruneisen_parameter": 1.2, "slope_cm-1_per_GPa": 2.4, "kinetic_energy_and_motion": "La 49%, F 46%"}, {"frequency_cm-1": 166, "symmetry": "B1g", "allowed_in": "Raman", "gruneisen_parameter": 0.9, "slope_cm-1_per_GPa": 1.9, "kinetic_energy_and_motion": "F 70%, Zr 19%"}, {"frequency_cm-1": 174, "symmetry": "B2g", "allowed_in": "Raman", "gruneisen_parameter": 0.31, "slope_cm-1_per_GPa": 0.7, "kinetic_energy_and_motion": "F 93%"}, {"frequency_cm-1": 178, "symmetry": "B2u", "allowed_in": "infrared", "gruneisen_parameter": 0.58, "slope_cm-1_per_GPa": 1.3, "kinetic_energy_and_motion": "F 94%"}, {"frequency_cm-1": 183, "symmetry": "B1g", "allowed_in": "Raman", "gruneisen_parameter": -0.28, "slope_cm-1_per_GPa": -0.6, "kinetic_energy_and_motion": "F 95%"}, {"frequency_cm-1": 185, "symmetry": "Ag", "allowed_in": "Raman", "gruneisen_parameter": 0.05, "slope_cm-1_per_GPa": 0.1, "kinetic_energy_and_motion": "F 85%, Zr 15%"}, {"frequency_cm-1": 191, "symmetry": "B1u", "allowed_in": "infrared", "gruneisen_parameter": 0.1, "slope_cm-1_per_GPa": 0.2, "kinetic_energy_and_motion": "F 95%"}, {"frequency_cm-1": 194, "symmetry": "B3u", "allowed_in": "infrared", "gruneisen_parameter": 0.01, "slope_cm-1_per_GPa": 0.0, "kinetic_energy_and_motion": "F 82%, Zr 18%"}, {"frequency_cm-1": 201, "symmetry": "Ag", "allowed_in": "Raman", "gruneisen_parameter": 0.25, "slope_cm-1_per_GPa": 0.6, "kinetic_energy_and_motion": "Zr 53%, F 47%"}, {"frequency_cm-1": 205, "symmetry": "Au", "allowed_in": "neither Raman nor infrared", "gruneisen_parameter": 0.19, "slope_cm-1_per_GPa": 0.5, "kinetic_energy_and_motion": "F 87%"}, {"frequency_cm-1": 209, "symmetry": "B2u", "allowed_in": "infrared", "gruneisen_parameter": 0.23, "slope_cm-1_per_GPa": 0.6, "kinetic_energy_and_motion": "F 97%"}, {"frequency_cm-1": 210, "symmetry": "B3u", "allowed_in": "infrared", "gruneisen_parameter": 0.12, "slope_cm-1_per_GPa": 0.3, "kinetic_energy_and_motion": "F 64%, Zr 29%"}, {"frequency_cm-1": 210, "symmetry": "B3g", "allowed_in": "Raman", "gruneisen_parameter": 0.39, "slope_cm-1_per_GPa": 1.0, "kinetic_energy_and_motion": "F 95%"}, {"frequency_cm-1": 214, "symmetry": "B1g", "allowed_in": "Raman", "gruneisen_parameter": 0.32, "slope_cm-1_per_GPa": 0.8, "kinetic_energy_and_motion": "F 92%"}, {"frequency_cm-1": 219, "symmetry": "B2u", "allowed_in": "infrared", "gruneisen_parameter": 0.73, "slope_cm-1_per_GPa": 2.0, "kinetic_energy_and_motion": "F 75%, Zr 21%"}, {"frequency_cm-1": 222, "symmetry": "B2g", "allowed_in": "Raman", "gruneisen_parameter": 0.72, "slope_cm-1_per_GPa": 2.0, "kinetic_energy_and_motion": "F 92%"}, {"frequency_cm-1": 222, "symmetry": "B3u", "allowed_in": "infrared", "gruneisen_parameter": 1.17, "slope_cm-1_per_GPa": 3.2, "kinetic_energy_and_motion": "F 55%, Zr 31%"}, {"frequency_cm-1": 232, "symmetry": "B1u", "allowed_in": "infrared", "gruneisen_parameter": 0.11, "slope_cm-1_per_GPa": 0.3, "kinetic_energy_and_motion": "F 98%"}, {"frequency_cm-1": 247, "symmetry": "B2g", "allowed_in": "Raman", "gruneisen_parameter": 0.01, "slope_cm-1_per_GPa": 0.0, "kinetic_energy_and_motion": "F 96%"}, {"frequency_cm-1": 249, "symmetry": "Ag", "allowed_in": "Raman", "gruneisen_parameter": 0.26, "slope_cm-1_per_GPa": 0.8, "kinetic_energy_and_motion": "F 92%"}, {"frequency_cm-1": 256, "symmetry": "B1u", "allowed_in": "infrared", "gruneisen_parameter": 0.01, "slope_cm-1_per_GPa": 0.0, "kinetic_energy_and_motion": "F 99%"}, {"frequency_cm-1": 257, "symmetry": "B2u", "allowed_in": "infrared", "gruneisen_parameter": 1.01, "slope_cm-1_per_GPa": 3.2, "kinetic_energy_and_motion": "F 54%, Zr 35%"}, {"frequency_cm-1": 258, "symmetry": "B3g", "allowed_in": "Raman", "gruneisen_parameter": 1.44, "slope_cm-1_per_GPa": 4.6, "kinetic_energy_and_motion": "F 53%, Zr 28%, La 20%"}, {"frequency_cm-1": 266, "symmetry": "Au", "allowed_in": "neither Raman nor infrared", "gruneisen_parameter": 0.8, "slope_cm-1_per_GPa": 2.6, "kinetic_energy_and_motion": "F 72%, Zr 28%"}, {"frequency_cm-1": 270, "symmetry": "B1g", "allowed_in": "Raman", "gruneisen_parameter": 1.36, "slope_cm-1_per_GPa": 4.5, "kinetic_energy_and_motion": "F 66%, Zr 24%"}, {"frequency_cm-1": 273, "symmetry": "Ag", "allowed_in": "Raman", "gruneisen_parameter": 1.2, "slope_cm-1_per_GPa": 4.0, "kinetic_energy_and_motion": "Zr 56%, F 44%"}, {"frequency_cm-1": 280, "symmetry": "B3u", "allowed_in": "infrared", "gruneisen_parameter": 0.68, "slope_cm-1_per_GPa": 2.3, "kinetic_energy_and_motion": "F 91%"}, {"frequency_cm-1": 290, "symmetry": "B1u", "allowed_in": "infrared", "gruneisen_parameter": 0.36, "slope_cm-1_per_GPa": 1.3, "kinetic_energy_and_motion": "F 57%, Zr 34%"}, {"frequency_cm-1": 306, "symmetry": "B2u", "allowed_in": "infrared", "gruneisen_parameter": 0.04, "slope_cm-1_per_GPa": 0.1, "kinetic_energy_and_motion": "F 65%, Zr 33%"}, {"frequency_cm-1": 308, "symmetry": "B2g", "allowed_in": "Raman", "gruneisen_parameter": 0.63, "slope_cm-1_per_GPa": 2.4, "kinetic_energy_and_motion": "F 64%, Zr 23%"}, {"frequency_cm-1": 312, "symmetry": "B1g", "allowed_in": "Raman", "gruneisen_parameter": -0.02, "slope_cm-1_per_GPa": -0.1, "kinetic_energy_and_motion": "F 73%, Zr 24%"}, {"frequency_cm-1": 318, "symmetry": "Ag", "allowed_in": "Raman", "gruneisen_parameter": 0.01, "slope_cm-1_per_GPa": 0.1, "kinetic_energy_and_motion": "F 100%"}, {"frequency_cm-1": 321, "symmetry": "B3g", "allowed_in": "Raman", "gruneisen_parameter": 0.27, "slope_cm-1_per_GPa": 1.1, "kinetic_energy_and_motion": "F 97%"}, {"frequency_cm-1": 323, "symmetry": "Au", "allowed_in": "neither Raman nor infrared", "gruneisen_parameter": 0.25, "slope_cm-1_per_GPa": 1.0, "kinetic_energy_and_motion": "F 100%"}, {"frequency_cm-1": 347, "symmetry": "B3u", "allowed_in": "infrared", "gruneisen_parameter": 0.7, "slope_cm-1_per_GPa": 3.0, "kinetic_energy_and_motion": "F 94%"}, {"frequency_cm-1": 352, "symmetry": "B2u", "allowed_in": "infrared", "gruneisen_parameter": 0.8, "slope_cm-1_per_GPa": 3.5, "kinetic_energy_and_motion": "F 83%, Zr 17%"}, {"frequency_cm-1": 354, "symmetry": "B1g", "allowed_in": "Raman", "gruneisen_parameter": 0.66, "slope_cm-1_per_GPa": 2.9, "kinetic_energy_and_motion": "Zr 50%, F 49%"}, {"frequency_cm-1": 396, "symmetry": "B2u", "allowed_in": "infrared", "gruneisen_parameter": 1.95, "slope_cm-1_per_GPa": 9.5, "kinetic_energy_and_motion": "F 89%; stretches Zr–F"}, {"frequency_cm-1": 409, "symmetry": "B3u", "allowed_in": "infrared", "gruneisen_parameter": 1.85, "slope_cm-1_per_GPa": 9.3, "kinetic_energy_and_motion": "F 97%; stretches Zr–F"}, {"frequency_cm-1": 421, "symmetry": "B1u", "allowed_in": "infrared", "gruneisen_parameter": 1.73, "slope_cm-1_per_GPa": 9.0, "kinetic_energy_and_motion": "F 98%; stretches Zr–F"}, {"frequency_cm-1": 422, "symmetry": "Ag", "allowed_in": "Raman", "gruneisen_parameter": 2.03, "slope_cm-1_per_GPa": 10.5, "kinetic_energy_and_motion": "F 79%, Zr 21%; stretches Zr–F"}, {"frequency_cm-1": 423, "symmetry": "B1g", "allowed_in": "Raman", "gruneisen_parameter": 1.55, "slope_cm-1_per_GPa": 8.1, "kinetic_energy_and_motion": "F 81%, Zr 18%; stretches Zr–F"}, {"frequency_cm-1": 425, "symmetry": "B3g", "allowed_in": "Raman", "gruneisen_parameter": 1.68, "slope_cm-1_per_GPa": 8.8, "kinetic_energy_and_motion": "F 100%; stretches Zr–F"}, {"frequency_cm-1": 429, "symmetry": "B2g", "allowed_in": "Raman", "gruneisen_parameter": 1.63, "slope_cm-1_per_GPa": 8.6, "kinetic_energy_and_motion": "F 96%; stretches Zr–F"}, {"frequency_cm-1": 441, "symmetry": "Au", "allowed_in": "neither Raman nor infrared", "gruneisen_parameter": 1.83, "slope_cm-1_per_GPa": 9.9, "kinetic_energy_and_motion": "F 75%, Zr 25%; stretches Zr–F"}, {"frequency_cm-1": 447, "symmetry": "B1g", "allowed_in": "Raman", "gruneisen_parameter": 1.45, "slope_cm-1_per_GPa": 8.0, "kinetic_energy_and_motion": "F 73%, Zr 27%; stretches Zr–F"}, {"frequency_cm-1": 451, "symmetry": "B1u", "allowed_in": "infrared", "gruneisen_parameter": 1.59, "slope_cm-1_per_GPa": 8.8, "kinetic_energy_and_motion": "F 77%, Zr 23%; stretches Zr–F"}, {"frequency_cm-1": 454, "symmetry": "B2u", "allowed_in": "infrared", "gruneisen_parameter": 1.57, "slope_cm-1_per_GPa": 8.7, "kinetic_energy_and_motion": "F 87%; stretches Zr–F"}, {"frequency_cm-1": 460, "symmetry": "B3u", "allowed_in": "infrared", "gruneisen_parameter": 1.74, "slope_cm-1_per_GPa": 9.9, "kinetic_energy_and_motion": "F 79%, Zr 20%; stretches Zr–F"}, {"frequency_cm-1": 461, "symmetry": "Ag", "allowed_in": "Raman", "gruneisen_parameter": 1.57, "slope_cm-1_per_GPa": 8.9, "kinetic_energy_and_motion": "F 91%; stretches Zr–F"}, {"frequency_cm-1": 462, "symmetry": "B3g", "allowed_in": "Raman", "gruneisen_parameter": 1.6, "slope_cm-1_per_GPa": 9.1, "kinetic_energy_and_motion": "F 75%, Zr 25%; stretches Zr–F"}, {"frequency_cm-1": 463, "symmetry": "B2u", "allowed_in": "infrared", "gruneisen_parameter": 2.09, "slope_cm-1_per_GPa": 11.9, "kinetic_energy_and_motion": "F 84%, Zr 16%; stretches Zr–F"}, {"frequency_cm-1": 465, "symmetry": "B2g", "allowed_in": "Raman", "gruneisen_parameter": 1.73, "slope_cm-1_per_GPa": 9.9, "kinetic_energy_and_motion": "F 74%, Zr 26%; stretches Zr–F"}, {"frequency_cm-1": 480, "symmetry": "B3u", "allowed_in": "infrared", "gruneisen_parameter": 1.59, "slope_cm-1_per_GPa": 9.4, "kinetic_energy_and_motion": "F 92%; stretches Zr–F"}, {"frequency_cm-1": 554, "symmetry": "Au", "allowed_in": "neither Raman nor infrared", "gruneisen_parameter": 1.31, "slope_cm-1_per_GPa": 8.9, "kinetic_energy_and_motion": "F 100%; stretches Zr–F"}, {"frequency_cm-1": 595, "symmetry": "B3u", "allowed_in": "infrared", "gruneisen_parameter": 1.35, "slope_cm-1_per_GPa": 9.9, "kinetic_energy_and_motion": "F 98%; stretches Zr–F"}, {"frequency_cm-1": 602, "symmetry": "Ag", "allowed_in": "Raman", "gruneisen_parameter": 1.14, "slope_cm-1_per_GPa": 8.4, "kinetic_energy_and_motion": "F 98%; stretches Zr–F"}, {"frequency_cm-1": 623, "symmetry": "B1g", "allowed_in": "Raman", "gruneisen_parameter": 0.97, "slope_cm-1_per_GPa": 7.4, "kinetic_energy_and_motion": "F 97%; stretches Zr–F"}, {"frequency_cm-1": 640, "symmetry": "B2u", "allowed_in": "infrared", "gruneisen_parameter": 1.07, "slope_cm-1_per_GPa": 8.4, "kinetic_energy_and_motion": "F 100%; stretches Zr–F"}], "bulk_modulus_GPa": 81, "percent_change_of_axes_for_1_percent_of_volume": {"a": 0.2, "b": 0.16, "c": 0.64}}, "ground_state": {"method": "r²SCAN", "program": "dft", "energy_above_hull_meV_per_atom": 11, "magnetic_order": "none"}, "notes_on_the_results": {"notes": ["The line at 32 cm⁻¹ would turn imaginary within the range of volume, so its slope holds only close to the relaxed crystal.", "A separate calculation of its harmonic spectrum, by frozen waves, found no imaginary mode at its own wavevectors."]}, "run_times": {"this_property": ["r²SCAN relaxation in a fixed cell, 6 runs (28 atoms, 96 k-points): from 15 s (3 steps) to 30 s (5 steps) on 16 vCPUs (AMD EPYC), summing to 2.2 min.", "r²SCAN DFPT Γ-point phonons with their ground state, 3 runs (28 atoms, 3×3×3 k-mesh): 55 to 65 s each on 16 vCPUs (AMD EPYC), summing to 3.0 min.", "Together these used 84 vCPU-minutes."]}}